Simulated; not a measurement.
{"formula": "Ba2OF2", "space_group": "P4_2/mcm", "property": "band gap", "method": {"name": "HSE06, without phonons or spin–orbit coupling, but for the values that name the coupling", "program": "dft", "known_error": "In our tests on 150 semiconductors to which it gave 1 to 4 eV, HSE06 missed the measured gap by 0.3 eV on average, and was up to about 1 eV too narrow in ionic ones."}, "values": {"band_gap_eV": 3.61, "gap_type": "indirect", "valence_top_at": "Z", "conduction_bottom_at": "Γ", "least_direct_gap_eV": 3.68, "least_direct_gap_at": "Γ", "band_gap_with_spin_orbit_eV": 3.61}, "structure": {"cell": {"a": 6.295, "c": 6.29}, "sites": [["Ba", "4i", 0.2121, 0.2121, 0], ["O", "2b", 0, 0, 0.25], ["F", "4e", 0, 0.5, 0.25]], "relaxed_in": "r²SCAN", "starting_structure": "a calculated one from the Open Quantum Materials Database"}, "ground_state": {"method": "r²SCAN", "program": "dft", "energy_above_hull_meV_per_atom": 100, "band_gap_eV": 2.74, "magnetic_order": "none"}, "notes_on_the_results": {"notes": ["Spin–orbit coupling doesn't change the gap in r²SCAN on this structure, and so is taken not to change HSE06's.", "The remaining notes are on the crystal's structure and ground state.", "The crystal's relaxation began in space group C2/m with 10 atoms in the primitive cell, and ended within 0.03 Å of the higher symmetry of space group P4_2/mcm.", "Another structure of this formula, one from Alexandria in space group Ibam, lies 25 meV per atom below the crystal."]}, "run_times": {"this_property": ["HSE06 single point with band energies (10 atoms, 36 k-points, bands at 4 k-points): 9 s on 16 vCPUs (Intel Xeon).", "r²SCAN+SOC single point with band energies (10 atoms, 36 k-points, with a search for the band edges over many further k-points): 16 s on 16 vCPUs (Intel Xeon).", "Together these used 6.7 vCPU-minutes.", "Of these, the runs added for a study of the band edges with spin–orbit coupling (methods run: r²SCAN+SOC) used 4.3 vCPU-minutes.", "A calculation may also rest on runs that weren't added for it."]}}